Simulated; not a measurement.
{"formula": "C3H6N6O", "space_group": "P2_1/c", "property": "band gap", "method": {"name": "HSE06, without phonons or spin–orbit coupling, but for the values that name the coupling", "program": "dft", "known_error": "In our tests on crystals of molecules or rare-gas atoms, HSE06's gap was 2 to 4.6 eV narrower than our G₀W₀'s and 3.8 narrower than one measured band gap, though 0.3 above one edge of absorption."}, "notes": ["HSE06's band edges were sought on its k-mesh, at points where the ground state's bands lie at or near their edges, and where its own levels pointed to a narrower gap. So a place that symmetry doesn't fix is usually taken from those bands, and is only rough.", "Coordinates of k are in the reciprocal axes of the conventional cell."], "structure": {"cell": {"a": 13.531, "b": 5.485, "c": 8.243, "beta": 105.23}, "sites": [["C", "4e", 0.0816, 0.1377, 0.3253], ["C", "4e", 0.2536, 0.061, 0.2994], ["C", "4e", 0.398, 0.7374, 0.9313], ["H", "4e", 0.0507, 0.1443, 0.1893], ["H", "4e", 0.0277, 0.0532, 0.385], ["H", "4e", 0.1005, 0.1792, 0.8752], ["H", "4e", 0.3522, 0.5978, 0.4037], ["H", "4e", 0.4084, 0.6857, 0.0621], ["H", "4e", 0.4716, 0.7634, 0.9035], ["O", "4e", 0.1167, 0.739, 0.5198], ["N", "4e", 0.1745, 0.5093, 0.8649], ["N", "4e", 0.189, 0.7069, 0.9643], ["N", "4e", 0.246, 0.25, 0.1973], ["N", "4e", 0.3374, 0.2372, 0.6606], ["N", "4e", 0.3468, 0.5403, 0.8243], ["N", "4e", 0.3982, 0.0929, 0.2356]], "relaxed_in": "r²SCAN+rVV10", "starting_structure": "a measured one from the Crystallography Open Database"}, "values": {"band_gap_eV": 4.35, "gap_type": "indirect", "valence_top_at": "zone-boundary point k = (0.5, 0, 0)", "conduction_bottom_at": "near k = (0.03, 0.18, 0)", "least_direct_gap_eV": 4.39, "least_direct_gap_at": "zone-boundary point k = (0.5, 0, 0)", "band_gap_with_spin_orbit_eV": 4.35}, "ground_state": {"method": "r²SCAN+rVV10", "program": "dft", "energy_above_hull_meV_per_atom": 424, "band_gap_eV": 3.0, "magnetic_order": "none"}, "notes_on_the_results": {"notes": ["Spin–orbit coupling doesn't change the gap in r²SCAN on this structure, and so is taken not to change HSE06's.", "The remaining notes are on the crystal's structure and ground state.", "Its volume ends 10% smaller than in the measured structure from which it began. The calculation leaves out thermal and zero-point expansion."]}, "run_times": {"this_property": ["HSE06 single point with band energies (64 atoms, 12 k-points, bands at 10 k-points): 2.5 min on 16 vCPUs (Intel Xeon).", "r²SCAN single point, 2 runs (64 atoms): 8 s (18 k-points) and 8 s (72 k-points) on 16 vCPUs.", "r²SCAN single point with band energies, 2 runs (64 atoms, 18 k-points): 31 s (bands at 61 k-points) and 33 s (bands at 20 k-points) on 16 vCPUs (Intel Xeon).", "r²SCAN+SOC single point with band energies (64 atoms, 18 k-points, with a search for the band edges over many further k-points): 29 s on 16 vCPUs (Intel Xeon).", "Together these used 70 vCPU-minutes.", "Of these, the runs added for a study of the band edges with spin–orbit coupling (methods run: r²SCAN, r²SCAN+SOC) used 29 vCPU-minutes.", "A calculation may also rest on runs that weren't added for it."]}}